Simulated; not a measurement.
{"layers_of": "P", "formula": "P", "series": "Only the coverage changes.", "face": "CoAl(110)", "about": "Part of a network of reactions for the thermal atomic layer deposition of CoAl on itself. The slab was cut from the crystal at rev-vdW-DF2's lattice (a = 2.839 Å), and is 6.2 Å thick, with its lowest 50% of atoms held and Al and Co outermost. It's the face that NiAl and RhAl have lowest in rev-vdW-DF2, and its surface energy is 5% above that of CoAl's own lowest, (210), at the middle of the film's range of chemical potentials. In rev-vdW-DF2's tests of this slab with Cl, CO and an adatom, a finer k-mesh than the energies' moved an energy of adsorption by up to 0.02 eV (0.8%), a wider cell (where the site was the same) by 0.006 eV (0.3%), and more held layers by 0.04 eV (1.9%), where the percentages are of those energies' mean size. The clean slab has no moment in rev-vdW-DF2, but r²SCAN+rVV10 has a magnetic state that is 41 meV an atom lower, which isn't used.", "method": "Plane-wave PAW DFT in our DFT code. rev-vdW-DF2 made the structures and vibrations, from starts that learned potentials proposed, and r²SCAN+rVV10, optB88-vdW and RPBE are single points on those structures. optB88-vdW is close kin to rev-vdW-DF2, so their agreement shows little. RPBE has no dispersion, so it binds large fragments too weakly, to the slab and to each other. A star marks what is adsorbed. Energies are electronic, with no zero-point energy unless they say so. PET-MAD ran with D3 dispersion. The slab is Al32Co32, with its lowest 32 atoms held, in a cell of 0.91 nm² by 22.5 Å, with a dipole correction. Its k-mesh is 2×2 shifted for structures and 3×3 shifted for energies, which are extrapolated from a Gaussian smearing of 0.2 eV. Each energy had a search for lower electronic states. rev-vdW-DF2's also tested for a magnet, and the other methods have spin only where it found one. Each layer is the lowest that was found with every copy whole and touching the slab, and with no atom of the slab over about 1.8 Å from its site. It has to repeat with the cell, so an order that doesn't fit is missed. Copies may not come within bonding distance, of about 1.25 single bonds, except by metal, Si or B atoms, or as bare P. Nothing here tests a layer against breaking up, or against a compound of the film.", "known_errors": ["Against 9 binding energies of H, O and small molecules on Ru, Rh and Ir, derived from measurements, the mean absolute error was 0.33 eV (29% of the mean size) in rev-vdW-DF2, 0.49 (43%) in r²SCAN+rVV10, 0.33 (29%) in optB88-vdW and 0.29 (25%) in RPBE. In rev-vdW-DF2, all of them were too strong. RPBE's error is mostly that of NH₃ and two alkanes, which it binds too weakly or not at all. In rev-vdW-DF2, 7 differences between them of over 0.2 eV (0.61 on average) were 25% off, and 100% had the right sign. So rev-vdW-DF2 missed our pass mark (0.2 eV and 25%, with differences under 50% off and 85% right in sign). Trends between faces are barely tested. No measured case had a halogen, a precursor or a large ligand, or was on Mo or a compound.", "Against the 7 densest layers seen in vacuum on Ru and Rh, the mean absolute error was 0.10 of a layer (17% of the mean size) in rev-vdW-DF2, 0.14 (23%) in r²SCAN+rVV10, 0.10 (17%) in optB88-vdW and 0.08 (14%) in RPBE. Ours end where one more molecule binds by under 30 kT, partly at assumed temperatures, and Cl's and Br's were 56% and 31% too dense in rev-vdW-DF2, though slow sticking may limit the measured ones. Against 2 measured falls of binding with coverage on Ru, the mean absolute error was 0.18 eV (41% of the mean size) in rev-vdW-DF2, 0.15 (34%) in r²SCAN+rVV10, 0.18 (40%) in optB88-vdW and 0.07 (16%) in RPBE. So rev-vdW-DF2 met our pass mark (20% in the layers, and 0.2 eV and 50% in the falls). No measured case was of a large ligand, or on Mo or a compound.", "For 42 random fragments and faces, a search twice as long from another seed differed by 0.010 eV a copy on average over 216 counts (4% of their mean change with coverage), and 0.24 at worst, where no atom of the slab had moved by over 0.8 Å. Where one had, it was 0.037 eV a copy on average over 69 counts (11% of their mean change with coverage), and 0.23 at worst.", "In 54 random cases with no spin in the narrower cells, VASP's r²SCAN+rVV10 gave the changes in a copy's mean energy with coverage within 0.011 eV of this program's on average (2.4% of their mean size), and 0.05 eV at worst."], "search": "At each count the learned potential PET-MAD began 64 to 112 relaxations, of ordered and random arrangements and of changes to the lowest. Another learned potential also ranked the lowest, with short anneals. DFT relaxed up to 4 of each count, and a lower one may exist.", "reaction": "PH3(g) → P* + 1.5 H2(g)", "how_to_read": "A further copy's energy is the mean for those added since the row before. Structures have z from the clean slab's highest atom. Only the last listed copy vibrates, with everything else still, and it needn't be a typical one.", "clean_face_in_rev-vdW-DF2": {"sides_Å": [[9.83, 0.0], [-3.28, 9.27]], "repeats_of_its_smallest_cell": 8, "work_function_eV": 5.0, "highest_atoms_Å": "Al 4.92 6.95 -2.12; Al 0.00 6.95 -2.12; Al 3.28 4.64 -2.12; Al 6.56 2.32 -2.12; Al -1.64 4.64 -2.12; Al 1.64 2.32 -2.12; Al 1.64 9.27 -2.12; Al -3.28 9.27 -2.12; Co 5.74 4.64 -2.14; Co 0.82 4.64 -2.14; Co 4.10 2.32 -2.14; Co 4.10 9.27 -2.14; Co -0.82 2.32 -2.14; Co -0.82 9.27 -2.14; Co 2.46 6.95 -2.14; Co -2.46 6.95 -2.14; Al 6.56 5.80 0.00; Al 1.64 5.79 0.00; Al 4.92 3.48 0.00; Al 8.19 1.16 0.00; Al 0.00 3.48 0.00; Al 3.28 1.16 0.00; Al 3.28 8.11 0.00; Al -1.64 8.11 0.00; Co 4.10 5.80 -0.20; Co -0.82 5.80 -0.20; Co 2.46 3.48 -0.20; Co 5.74 1.16 -0.20; Co 7.37 3.48 -0.20; Co 0.82 1.16 -0.20; Co 0.82 8.11 -0.20; Co 5.73 8.11 -0.20"}, "layers": [{"copies": 1, "per_nm²": 1.1, "each_further_copy_eV": {"rev-vdW-DF2": -1.59, "r²SCAN+rVV10": -1.69, "optB88-vdW": -1.51, "RPBE": -1.21, "range": "0.48 eV, 32% of their mean size (0.18 eV without RPBE)", "signs": "agree"}, "in_rev-vdW-DF2": {"copies_by_their_bonds": {"P to 2 Al and 2 Co": 1}, "bonds_to_the_slab_Å": {"P–Al": "2.61", "P–Co": "2.15"}, "mean_bader_charge_e": -0.64, "work_function_eV": 5.09, "largest_move_of_a_slab_atom_Å": 0.1, "the_last_copy's_wavenumbers_cm-1": "138 239 344", "structure_Å": "P 4.92 0.00 1.53"}}, {"copies": 4, "per_nm²": 4.4, "each_further_copy_eV": {"rev-vdW-DF2": -1.57, "r²SCAN+rVV10": -1.67, "optB88-vdW": -1.49, "RPBE": -1.17, "range": "0.50 eV, 34% of their mean size (0.18 eV without RPBE)", "signs": "agree"}, "mean_of_all_copies_eV": {"rev-vdW-DF2": -1.58, "r²SCAN+rVV10": -1.67, "optB88-vdW": -1.49, "RPBE": -1.18}, "in_rev-vdW-DF2": {"copies_by_their_bonds": {"P to 2 Al and 2 Co": 4}, "bonds_to_the_slab_Å": {"P–Al": "2.56", "P–Co": "2.18"}, "to_the_nearest_other_copy_Å": "4.01", "mean_bader_charge_e": -0.67, "work_function_eV": 5.32, "largest_move_of_a_slab_atom_Å": 0.07, "the_last_copy's_wavenumbers_cm-1": "158 228 336", "structure_Å": "P 1.64 2.32 1.52; P 4.92 0.00 1.52; P 4.92 6.95 1.52; P 8.19 4.63 1.52"}}, {"copies": 5, "per_nm²": 5.5, "each_further_copy_eV": {"rev-vdW-DF2": -0.9, "r²SCAN+rVV10": -0.88, "optB88-vdW": -0.83, "RPBE": -0.59, "range": "0.31 eV, 39% of their mean size (0.07 eV without RPBE)", "signs": "agree"}, "mean_of_all_copies_eV": {"rev-vdW-DF2": -1.44, "r²SCAN+rVV10": -1.51, "optB88-vdW": -1.36, "RPBE": -1.07}, "in_rev-vdW-DF2": {"copies_by_their_bonds": {"P to 2 Al and 2 Co": 5}, "bonds_to_the_slab_Å": {"P–Al": "2.56 to 2.63", "P–Co": "2.16 to 2.27"}, "to_the_nearest_other_copy_Å": "3.01 to 4.02", "mean_bader_charge_e": -0.63, "work_function_eV": 5.44, "moment_of_the_cell_μB": 2.78, "largest_move_of_a_slab_atom_Å": 0.15, "the_last_copy's_wavenumbers_cm-1": "137 215 334", "structure_Å": "P 4.92 6.95 1.53; P 1.64 2.32 1.53; P 1.54 9.13 1.57; P 6.56 2.32 1.63; P -1.54 4.77 1.57"}}, {"copies": 6, "per_nm²": 6.6, "each_further_copy_eV": {"rev-vdW-DF2": -0.94, "r²SCAN+rVV10": -0.87, "optB88-vdW": -0.85, "RPBE": -0.51, "range": "0.43 eV, 54% of their mean size (0.09 eV without RPBE)", "signs": "agree"}, "mean_of_all_copies_eV": {"rev-vdW-DF2": -1.36, "r²SCAN+rVV10": -1.41, "optB88-vdW": -1.28, "RPBE": -0.97}, "in_rev-vdW-DF2": {"copies_by_their_bonds": {"P to 2 Al and 2 Co": 5, "P to 1 Al and 2 Co": 1}, "bonds_to_the_slab_Å": {"P–Al": "2.42 to 2.99", "P–Co": "2.17 to 2.26"}, "to_the_nearest_other_copy_Å": "2.97 to 2.98", "mean_bader_charge_e": -0.56, "work_function_eV": 5.51, "moment_of_the_cell_μB": 0.0, "largest_move_of_a_slab_atom_Å": 0.16, "the_last_copy_is_bonded": "P to 2 Al and 2 Co", "the_last_copy's_wavenumbers_cm-1": "136 213 331", "structure_Å": "P 2.95 4.86 1.66; P 1.53 2.26 1.59; P 4.94 7.08 1.59; P 0.33 6.72 1.67; P 5.03 0.06 1.59; P -1.66 4.51 1.59"}}, {"copies": 8, "per_nm²": 8.8, "each_further_copy_eV": {"rev-vdW-DF2": -0.86, "r²SCAN+rVV10": -0.83, "optB88-vdW": -0.74, "RPBE": -0.44, "range": "0.42 eV, 59% of their mean size (0.12 eV without RPBE)", "signs": "agree"}, "mean_of_all_copies_eV": {"rev-vdW-DF2": -1.23, "r²SCAN+rVV10": -1.26, "optB88-vdW": -1.14, "RPBE": -0.84}, "in_rev-vdW-DF2": {"copies_by_their_bonds": {"P to 2 Al and 2 Co": 8}, "bonds_to_the_slab_Å": {"P–Al": "2.60", "P–Co": "2.23"}, "to_the_nearest_other_copy_Å": "2.84", "mean_bader_charge_e": -0.56, "work_function_eV": 5.62, "moment_of_the_cell_μB": 0.0, "largest_move_of_a_slab_atom_Å": 0.1, "the_last_copy's_wavenumbers_cm-1": "106 226 320", "structure_Å": "P 3.28 4.64 1.62; P 8.20 4.63 1.62; P 1.63 2.32 1.62; P 6.55 2.32 1.62; P 9.83 0.00 1.62; P 0.00 6.95 1.62; P 1.64 9.27 1.62; P 4.91 6.96 1.62"}}, {"copies": 10, "per_nm²": 11.0, "each_further_copy_eV": {"rev-vdW-DF2": -0.59, "r²SCAN+rVV10": -0.55, "optB88-vdW": -0.5, "RPBE": -0.03, "range": "0.56 eV, 134% of their mean size (0.09 eV without RPBE)", "signs": "too near zero to tell"}, "mean_of_all_copies_eV": {"rev-vdW-DF2": -1.1, "r²SCAN+rVV10": -1.12, "optB88-vdW": -1.01, "RPBE": -0.68}, "in_rev-vdW-DF2": {"copies_by_their_bonds": {"P to 2 Al and 2 Co": 4, "P to 1 Al and 1 Co": 2, "P to 1 Al and 2 Co": 2, "P to 2 Al and 1 Co": 2}, "bonds_to_the_slab_Å": {"P–Al": "2.39 to 2.93", "P–Co": "2.23 to 2.38"}, "to_the_nearest_other_copy_Å": "2.23 to 2.84", "contacts_of_bonding_length_between_copies": {"P–P": 6}, "mean_bader_charge_e": -0.39, "work_function_eV": 5.17, "largest_move_of_a_slab_atom_Å": 0.24, "the_last_copy_is_bonded": "P to 1 Al and 1 Co", "the_last_copy's_wavenumbers_cm-1": "209 290 301", "structure_Å": "P 4.06 4.68 1.98; P -1.77 4.79 1.60; P 2.08 1.95 1.74; P 6.76 2.15 1.63; P -3.72 9.64 1.74; P 0.13 6.81 1.60; P 1.45 9.44 1.63; P 6.34 7.35 2.01; P 1.86 4.24 2.01; P 4.15 6.91 1.97"}}, {"copies": 12, "per_nm²": 13.2, "each_further_copy_eV": {"rev-vdW-DF2": -0.64, "r²SCAN+rVV10": -0.62, "optB88-vdW": -0.56, "RPBE": -0.3, "range": "0.34 eV, 64% of their mean size (0.08 eV without RPBE)", "signs": "agree"}, "mean_of_all_copies_eV": {"rev-vdW-DF2": -1.03, "r²SCAN+rVV10": -1.04, "optB88-vdW": -0.94, "RPBE": -0.61}, "in_rev-vdW-DF2": {"copies_by_their_bonds": {"P to 2 Al and 2 Co": 8, "P to 1 Al": 4}, "bonds_to_the_slab_Å": {"P–Al": "2.61 to 2.92", "P–Co": "2.23"}, "to_the_nearest_other_copy_Å": "2.26 to 2.32", "contacts_of_bonding_length_between_copies": {"P–P": 14}, "mean_bader_charge_e": -0.3, "work_function_eV": 5.24, "largest_move_of_a_slab_atom_Å": 0.18, "the_last_copy_is_bonded": "P to 1 Al", "the_last_copy's_wavenumbers_cm-1": "233 245 282", "structure_Å": "P 3.27 4.57 1.65; P 9.83 -0.07 1.65; P 1.70 2.35 1.65; P 4.98 6.98 1.65; P -0.06 6.92 1.65; P 6.49 2.29 1.65; P 8.20 4.70 1.65; P 4.92 0.07 1.65; P 4.75 3.24 2.85; P -1.80 7.88 2.84; P 3.45 1.39 2.84; P 6.72 6.03 2.85"}}, {"copies": 13, "per_nm²": 14.3, "each_further_copy_eV": {"rev-vdW-DF2": 0.42, "r²SCAN+rVV10": 0.48, "optB88-vdW": 0.52, "RPBE": 1.05, "range": "0.63 eV, 102% of their mean size (0.10 eV without RPBE)", "signs": "agree"}, "mean_of_all_copies_eV": {"rev-vdW-DF2": -0.92, "r²SCAN+rVV10": -0.92, "optB88-vdW": -0.83, "RPBE": -0.49}, "in_rev-vdW-DF2": {"copies_by_their_bonds": {"P to 2 Al and 1 Co": 6, "P to 2 Al and 2 Co": 4, "no bond to the slab": 2, "P to 1 Al and 2 Co": 1}, "bonds_to_the_slab_Å": {"P–Al": "2.39 to 2.97", "P–Co": "2.17 to 2.44"}, "to_the_nearest_other_copy_Å": "2.21 to 2.87", "contacts_of_bonding_length_between_copies": {"P–P": 13}, "mean_bader_charge_e": -0.32, "work_function_eV": 5.07, "largest_move_of_a_slab_atom_Å": 0.18, "the_last_copy_is_bonded": "no bond to the slab", "the_last_copy's_wavenumbers_cm-1": "257 262 293", "structure_Å": "P 2.22 1.91 1.82; P 8.21 4.63 1.52; P 4.75 8.44 2.06; P 6.62 2.31 1.59; P 6.85 7.76 2.02; P 6.71 5.69 2.88; P 1.80 9.16 1.57; P 0.03 6.89 1.59; P 3.46 6.61 2.06; P 4.80 4.86 2.02; P 1.88 4.14 2.04; P 0.01 1.48 2.04; P -0.16 3.59 2.87"}}, {"copies": 14, "per_nm²": 15.4, "each_further_copy_eV": {"rev-vdW-DF2": -0.89, "r²SCAN+rVV10": -0.79, "optB88-vdW": -0.85, "RPBE": -0.6, "range": "0.29 eV, 37% of their mean size (0.10 eV without RPBE)", "signs": "agree"}, "mean_of_all_copies_eV": {"rev-vdW-DF2": -0.91, "r²SCAN+rVV10": -0.91, "optB88-vdW": -0.83, "RPBE": -0.49}, "in_rev-vdW-DF2": {"copies_by_their_bonds": {"P to 2 Al and 2 Co": 8, "no bond to the slab": 6}, "bonds_to_the_slab_Å": {"P–Al": "2.56 to 2.79", "P–Co": "2.19 to 2.23"}, "to_the_nearest_other_copy_Å": "2.20 to 2.39", "contacts_of_bonding_length_between_copies": {"P–P": 21}, "mean_bader_charge_e": -0.23, "work_function_eV": 5.05, "largest_move_of_a_slab_atom_Å": 0.25, "the_last_copy_is_bonded": "no bond to the slab", "the_last_copy's_wavenumbers_cm-1": "168 208 310", "structure_Å": "P 3.36 4.49 1.67; P 6.54 9.30 1.62; P 1.61 2.31 1.62; P 5.07 6.93 1.66; P -0.17 6.98 1.67; P 6.59 2.32 1.61; P -1.63 4.61 1.62; P 4.85 0.13 1.66; P 4.79 3.20 2.92; P -1.86 7.90 2.92; P 3.42 1.42 2.92; P 6.76 6.02 2.92; P 5.10 10.70 2.92; P -0.19 3.22 2.91"}}, {"copies": 16, "per_nm²": 17.6, "each_further_copy_eV": {"rev-vdW-DF2": -0.24, "r²SCAN+rVV10": -0.13, "optB88-vdW": -0.15, "RPBE": 0.24, "range": "0.48 eV, 253% of their mean size (0.11 eV without RPBE)", "signs": "differ, but only by RPBE's"}, "mean_of_all_copies_eV": {"rev-vdW-DF2": -0.83, "r²SCAN+rVV10": -0.81, "optB88-vdW": -0.74, "RPBE": -0.4}, "in_rev-vdW-DF2": {"copies_by_their_bonds": {"no bond to the slab": 8, "P to 2 Al and 2 Co": 8}, "bonds_to_the_slab_Å": {"P–Al": "2.65 to 2.66", "P–Co": "2.19 to 2.20"}, "to_the_nearest_other_copy_Å": "2.21 to 2.40", "contacts_of_bonding_length_between_copies": {"P–P": 24}, "mean_bader_charge_e": -0.2, "work_function_eV": 5.14, "largest_move_of_a_slab_atom_Å": 0.23, "the_last_copy_is_bonded": "P to 2 Al and 2 Co", "the_last_copy's_wavenumbers_cm-1": "223 279 325", "structure_Å": "P 3.46 8.39 2.92; P -0.04 -0.07 1.63; P 8.23 4.69 1.63; P 1.45 5.53 2.92; P 0.18 3.71 2.90; P 6.52 2.27 1.63; P 3.47 1.42 2.92; P 6.71 6.05 2.90; P 8.03 0.91 2.90; P 3.22 4.58 1.63; P 1.69 2.37 1.63; P 4.73 3.24 2.90; P -0.05 6.88 1.63; P 4.95 7.03 1.63; P -1.82 7.85 2.92; P 1.69 9.35 1.62"}}], "denser_layers": "With 17 copies PET-MAD's relaxations left no such layer: a copy rose out of contact with the slab (30 starts); one of the slab's atoms left its site (2 starts). DFT didn't try that count. So the last row is where the search ended, and a real layer may saturate before or after it.", "unevenness": "In rev-vdW-DF2 these counts lie above patches of a thinner and a denser layer: 13 (0.66 eV a cell). Either the copies gather into islands, or the cell or the search missed a lower arrangement.", "whether_the_methods_agree_on_further_copies": {"margin_eV": 0.05, "on_each_member's_sign": {"agree": 8, "disagree": 1, "too_close_to_tell": 1}, "on_each_pair's_order": {"agree": 38, "disagree": 1, "too_close_to_tell": 6}}, "doubts": ["Some of these results are doubtful; see the notes after them."], "notes_on_the_results": {"doubts": ["The layer of 5 has a moment, but r²SCAN+rVV10 would make the whole slab a magnet. So that method ran without spin, and its energy includes rev-vdW-DF2's change with spin, of -0.05 eV.", "The layer of 5 has a moment in RPBE that differs from rev-vdW-DF2's by over 2 μB, so that energy may include the slab's own magnetism.", "The layer of 6 has a moment, but r²SCAN+rVV10 would make the whole slab a magnet. So that method ran without spin, and its energy includes rev-vdW-DF2's change with spin, of -0.01 eV.", "The layer of 8 has a moment, but r²SCAN+rVV10 would make the whole slab a magnet. So that method ran without spin, and its energy includes rev-vdW-DF2's change with spin, of -0.13 eV."]}, "run_times": ["a search for a fragment's layers with the learned potential PET-MAD (84 atoms): 2,262 s on 16 vCPUs (AMD EPYC).", "anneals by molecular dynamics, and relaxations with a learned potential, and not DFT, 10 runs (65 to 80 atoms): 92 to 131 s each on one shared H100.", "relaxations with a learned potential, and not DFT, 10 runs (65 to 80 atoms): 1 to 2 s each on one shared H100.", "rev-vdW-DF2 relaxation of a slab in our DFT code, 37 runs (64 to 80 atoms): 17 to 138 s each on 16 vCPUs (AMD EPYC, Intel Xeon).", "rev-vdW-DF2 single point on a slab in our DFT code, with a search for lower electronic states, 16 runs (64 to 80 atoms): 11 to 1,176 s each on 16 vCPUs (AMD EPYC, Intel Xeon).", "r²SCAN+rVV10 single point on a slab in our DFT code, with a search for lower electronic states, 11 runs (64 to 80 atoms): 62 to 157 s each on 16 vCPUs (AMD EPYC, Intel Xeon).", "optB88-vdW single point on a slab in our DFT code, with a search for lower electronic states, 11 runs (64 to 80 atoms): 23 to 556 s each on 16 vCPUs (AMD EPYC).", "RPBE single point on a slab in our DFT code, with a search for lower electronic states, 11 runs (64 to 80 atoms): 15 to 493 s each on 16 vCPUs (AMD EPYC, Intel Xeon).", "rev-vdW-DF2 force constants of an adsorbate by finite differences in our DFT code, 10 runs (65 to 80 atoms): 64 to 210 s each on 16 vCPUs (AMD EPYC, Intel Xeon)."]}